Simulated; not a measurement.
{"formula": "Ba2GaGeN", "space_group": "P2_1/m", "property": "point defect", "of": {"defect": "B on Ge's site"}, "method": {"name": "r²SCAN+rVV10 supercell at one k-point, searched from several starting structures in PBEsol, corrected for its size, and set against HSE06's band edges", "program": "VASP 6.6.1, with our DFT code for the band edges and the permittivity, and pydefect 0.10.1 for the correction", "known_error": "Twenty-four acceptors' levels were 0.26 eV from measured ones on average, and mostly too deep; formation energies were 0.5 eV off for Schottky and Frenkel pairs, nearly all in halides, and a like calculation of neutral oxygen vacancies was 0.8 eV off; those tests had no host whose gap r²SCAN closes."}, "notes": ["Charges from +1 to −1 were calculated, in a supercell of 50 atoms whose images lie 10.6 Å apart. There, at one mean-value k-point, away from Γ, VASP relaxed nine defect structures with PBEsol, and then, with r²SCAN+rVV10, the best at each charge that the defect held. A relaxation stops, often at its first step in the second functional, once it is predicted to gain under 4 meV more in the first or 8 meV in the second, and that gain is counted. One that runs out of steps may have up to 50 meV left. The size correction (after Kumagai and Oba) uses a static permittivity of 16 to 39 by axis, from our DFT code's perturbation theory with r²SCAN. That functional gives this crystal a direct gap of only 0.51 eV, so the permittivity is a rough one, from a coarse k-mesh that avoids the points of high symmetry.", "N₂ is taken as no richer than at 1000 K and 1 bar, and all else is at 0 K."], "caution": "Some of these results are doubtful; see the notes after them.", "structure": {"cell": {"a": 7.246, "b": 4.184, "c": 9.265, "beta": 108.86}, "sites": [["Ba", "2e", 0.1887, 0.25, 0.3819], ["Ba", "2e", 0.2033, 0.25, 0.9609], ["Ga", "2e", 0.5398, 0.25, 0.754], ["Ge", "2e", 0.6575, 0.25, 0.297], ["N", "2e", 0.8146, 0.25, 0.8281]], "relaxed_in": "r²SCAN+rVV10", "starting_structure": "a measured one from the Crystallography Open Database"}, "values": {"host_band_gap_eV": 0.38, "stable_charges": [0, -1], "transition_levels": [{"charges": "0/-1", "above_valence_band_eV": 0.35, "below_conduction_band_eV": 0.03}], "formation_energy_with_fermi_level_at_valence_band_top_eV": {"+1": 4.43, "0": 4.05, "-1": 4.41}, "formation_energy_with_fermi_level_in_mid_gap_eV": 4.05, "growth_for_these_energies": {"favours_the_defect": "most", "chemical_potentials_from_elements_at_0_K_eV": {"B": -2.48, "Ge": -1.14}, "in_equilibrium_with": ["solid Ba₃Ga₂Ge₂ (structure by analogy)", "solid BaGa₂ from the Materials Project", "solid Ba₂Ge from the Materials Project", "solid Ba₃B₂N₄ from the Materials Project"]}, "unpaired_electrons": {"0": 1, "-1": 0}}, "ground_state": {"method": "r²SCAN+rVV10", "program": "our DFT code", "energy_above_hull_meV_per_atom": 0, "magnetic_order": "none"}, "notes_on_the_results": {"notes": ["Aligned by the mean electrostatic potential, HSE06's valence-band top lies 0.18 eV below r²SCAN+rVV10's, and its conduction-band bottom 0.17 eV above r²SCAN+rVV10's, whose gap is 0.03 eV with the supercell's settings. Since its bands meet or nearly do, r²SCAN+rVV10's edges needn't be the same states as HSE06's, so whatever rests on them is rough. Unless it is said below, a deep level stays put while those edges move, so its depth changes by that edge's shift.", "No positive state was found to be stable in the gap (though the crossing (+1/0) lies only 0.38 eV inside the valence band).", "At a charge of −1, it has 2 Ga at 2.14 Å and 2 Ba at 3.42 Å, where Ge had 2 Ga at 2.49 Å and 2 Ba at 3.51 Å. At a charge of 0, with one unpaired electron and 54% of the atoms' spin on one B, it has 2 Ga at 2.11 Å and 2 Ba at 3.59 to 3.62 Å, where Ge had 2 Ga at 2.49 Å and 2 Ba at 3.51 Å, and lies 0.5 Å off the site.", "Not every starting structure settled in the search for a distortion that traps a hole at a charge of −1, so a lower state at a charge of 0 may have been missed.", "These further numbers aren't settled. At a charge of 0 the search for a trapped hole found one that is bound by 0.11 eV, but its level reached the gap's other edge, where this method can't follow it.", "The level (0/−1) lies inside r²SCAN's own conduction band, and would leave the gap if it moved with that edge to HSE06's. The level (0/−1) lies so near the conduction-band bottom that the charge −1 may not be stable. Only the nearest neighbours are listed, so longer bonds may be left out.", "The remaining notes are on the crystal's structure and ground state.", "In r²SCAN+rVV10, a gap as narrow as this crystal's is often half the real one, or less."]}, "run_times": {"this_property": ["Our DFT code, r²SCAN single point, 2 runs (10 atoms): 8 s (36 k-points) and 14 s (144 k-points) on 4 vCPUs (AMD EPYC).", "Our DFT code, r²SCAN single point with band energies (10 atoms, 96 k-points, bands at 160 k-points): 14 s on 16 vCPUs (AMD EPYC).", "Our DFT code, r²SCAN single point with band energies, 2 runs (10 atoms, 96 k-points): 13 s (bands at 15 k-points) and 14 s (bands at 22 k-points) on 4 vCPUs (AMD EPYC).", "Our DFT code, HSE06 single point with band energies, 4 runs (10 atoms, 70 k-points): from 3.0 min (bands at 2 k-points) to 6.0 min (bands at 14 k-points) on 16 vCPUs (AMD EPYC), summing to 18 min.", "Our DFT code, r²SCAN single point with band energies (10 atoms, 72 k-points, bands at 4 k-points): 13 s on 4 vCPUs (AMD EPYC).", "Our DFT code, r²SCAN DFPT permittivity and Born charges with their ground state (10 atoms, 36 k-points): 2.1 min on 16 vCPUs (AMD EPYC).", "Our DFT code, r²SCAN DFPT Γ-point phonons with their ground state (10 atoms, 36 k-points): 7.4 min on 16 vCPUs (AMD EPYC).", "pydefect, finite-size charge corrections, 11 runs: 2 to 4 s each on 4 vCPUs (AMD EPYC), summing to 29 s.", "Its runs, timed or not, include those on the perfect crystal, and any on an element, but not those behind its hull of competing phases."]}}